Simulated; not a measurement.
{"formula": "GdScO3", "space_group": "Pnma", "property": "thermal expansion", "method": {"name": "the quasi-harmonic approximation to first order (Grüneisen's relation), by finite displacements in r²SCAN", "program": "The DFT code for the forces and stresses, with our own scripts for the phonons and their sums", "known_error": "In our test of r²SCAN on 31 insulators without moments, mostly simple and all bonded in three dimensions, the mean coefficient near 300 K was typically 9% from the measured one, and nine in ten were within 20%, while the seven whose axes were compared, all uniaxial, were typically 1 × 10⁻⁶/K off along an axis and 4 at worst, which a crystal that expands more may exceed."}, "notes": ["The phonons are frozen waves at 4 special wavevectors, in supercells of up to 40 atoms, with the crystal pulled and pushed by up to 0.8%.", "The modes and the stiffness are kept as at 0 K, so above 300 K a real crystal's coefficient usually rises further than these do.", "The full quasi-harmonic approximation, which lets the crystal soften as it swells and here, as a simplification, takes each frequency as a straight line in the strain, tends to overshoot in insulators.", "The listed modes are at the volume of 0 K, and their Grüneisen parameters are for pressure from all sides. A single mode's is less sure than a group's, above all at a low frequency.", "Left out are defects, melting and other changes of phase, and any anharmonicity beyond the modes' shift with strain.", "The spins are held in their order of 0 K at every temperature, so the change of volume as that order is lost, as in Invar, is left out too, as is their heat capacity.", "Heat's excitation of an ion's low-lying d or f levels isn't calculated, so where such levels are unequally filled the axes can be far off.", "A mean coefficient is over the directions, and at one temperature unless a range is named. The bulk moduli are Reuss's bound. Those at 0 and 300 K are the static lattice's at those temperatures' volumes, so they have only the softening that comes from swelling. The modes are grouped by frequency, and their Grüneisen parameters are weighted by heat capacity. Those, the thermal pressures and any compliances are at the volume of 0 K with zero-point motion, and the mean coefficient is the thermal pressure over three times the modulus there.", "Wavevectors q are in the reciprocal axes of the conventional cell.", "The remaining notes are on the crystal's structure and ground state.", "The gap in r²SCAN is typically 20 to 30% too narrow, by our tests.", "r²SCAN can choose the wrong magnetic order, or give one to a crystal that really has none."], "caution": "The crystal's structure or ground state is in some doubt; see the notes after the results.", "structure": {"cell": {"a": 5.75, "b": 7.944, "c": 5.479}, "sites": [["Gd", "4c", 0.0609, 0.25, 0.4819], ["Sc", "4a", 0, 0, 0], ["O", "4c", 0.4498, 0.25, 0.6221], ["O", "8d", 0.1953, 0.5638, 0.6929]], "relaxed_in": "r²SCAN", "starting_structure": "a measured one from the Crystallography Open Database"}, "values": {"mean_linear_expansion_at_300_K_1e-6_per_K": 7.6, "expansion_by_axis_at_300_K_1e-6_per_K": {"a": 5.9, "b": 5.5, "c": 11.3}, "thermal_pressure_by_axis_at_300_K_MPa_per_K": {"a": 4.0, "b": 3.3, "c": 4.7}, "compliances_at_0_K_per_TPa": {"S11": 4.16, "S22": 5.57, "S33": 4.49, "S12": -1.5, "S13": -1.21, "S23": -1.49}, "mean_linear_expansion_by_temperature_1e-6_per_K": {"100 K": 3.1, "200 K": 6.1, "300 K": 7.6, "400 K": 8.3, "500 K": 8.7, "700 K": 9.0, "1000 K": 9.2, "1300 K": 9.3}, "mean_linear_expansion_from_300_to_1000_K_1e-6_per_K": 8.8, "fully_quasi_harmonic_expansion_at_300_K_1e-6_per_K": 7.8, "mean_gruneisen_parameter_at_300_K": 1.48, "mean_frequency_by_third_of_the_modes_cm-1": {"lowest": 140, "middle": 322, "highest": 505}, "gruneisen_parameter_by_third_of_the_modes": {"lowest": 1.5, "middle": 1.3, "highest": 1.6}, "part_of_mean_expansion_by_third_of_the_modes_1e-6_per_K": {"lowest": 3.1, "middle": 2.3, "highest": 2.2}, "thermal_pressure_at_300_K_MPa_per_K": 3.9, "zero_point_swelling_percent_of_volume": 0.65, "volume_at_300_K_Å3_per_atom": 12.64, "density_at_300_K_g_per_cm3": 6.57, "static_bulk_modulus_GPa": 176, "bulk_modulus_at_0_K_GPa": 172, "bulk_modulus_at_300_K_GPa": 169, "heat_capacity_at_constant_pressure_at_300_K_J_per_K_mol_atoms": 20.2, "specific_heat_at_300_K_J_per_g_K": 0.404, "calculated_wavevectors": [{"at": "q = (0, 1/2, 0)", "percent_of_zone": 25.0, "modes_as_cm-1_and_gruneisen_parameter": [[68, 1.1], [68, 1.1], [74, 1.9], [74, 1.9], [80, 2.4], [80, 2.4], [104, 2.0], [104, 2.0], [123, 1.6], [123, 1.6], [132, 1.6], [132, 1.6], [151, 1.6], [151, 1.6], [182, 2.09], [182, 2.09], [215, 1.56], [215, 1.56], [224, 1.49], [224, 1.49], [256, 0.92], [256, 0.92], [268, 1.76], [268, 1.76], [292, 0.86], [292, 0.86], [298, 0.94], [298, 0.94], [319, 1.49], [319, 1.49], [328, 0.76], [328, 0.76], [355, 1.43], [355, 1.43], [356, 1.28], [356, 1.28], [377, 1.87], [377, 1.87], [386, 1.56], [386, 1.56], [426, 1.45], [426, 1.45], [437, 1.8], [437, 1.8], [454, 2.24], [454, 2.24], [466, 1.97], [466, 1.97], [484, 1.72], [484, 1.72], [493, 1.44], [493, 1.44], [508, 1.1], [508, 1.1], [519, 1.09], [519, 1.09], [623, 1.62], [623, 1.62], [655, 1.29], [655, 1.29]]}, {"at": "q = (1/2, 1/2, 0)", "percent_of_zone": 25.0, "modes_as_cm-1_and_gruneisen_parameter": [[67, 2.2], [67, 2.2], [67, 2.2], [67, 2.2], [96, 1.6], [96, 1.6], [96, 1.6], [96, 1.6], [122, 1.2], [122, 1.2], [122, 1.2], [122, 1.2], [191, 1.33], [191, 1.33], [191, 1.33], [191, 1.33], [232, 1.56], [232, 1.56], [232, 1.56], [232, 1.56], [262, 1.46], [262, 1.46], [262, 1.46], [262, 1.46], [291, 0.91], [291, 0.91], [291, 0.91], [291, 0.91], [328, 1.29], [328, 1.29], [328, 1.29], [328, 1.29], [347, 1.28], [347, 1.28], [347, 1.28], [347, 1.28], [391, 1.42], [391, 1.42], [391, 1.42], [391, 1.42], [413, 1.55], [413, 1.55], [413, 1.55], [413, 1.55], [462, 2.28], [462, 2.28], [462, 2.28], [462, 2.28], [486, 1.77], [486, 1.77], [486, 1.77], [486, 1.77], [519, 0.99], [519, 0.99], [519, 0.99], [519, 0.99], [651, 1.39], [651, 1.39], [651, 1.39], [651, 1.39]]}, {"at": "q = (0, 1/2, 1/2)", "percent_of_zone": 25.0, "modes_as_cm-1_and_gruneisen_parameter": [[77, 2.9], [77, 2.9], [86, 0.7], [86, 0.7], [91, 2.2], [91, 2.2], [97, 0.5], [97, 0.5], [104, 1.6], [104, 1.6], [118, 1.4], [118, 1.4], [174, 1.89], [174, 1.89], [182, 1.67], [182, 1.67], [225, 1.05], [225, 1.05], [249, 1.16], [249, 1.16], [253, 1.68], [253, 1.68], [264, 1.77], [264, 1.77], [282, 0.67], [282, 0.67], [293, 1.02], [293, 1.02], [323, 1.19], [323, 1.19], [340, 1.4], [340, 1.4], [343, 0.87], [343, 0.87], [344, 2.03], [344, 2.03], [383, 1.36], [383, 1.36], [384, 1.42], [384, 1.42], [414, 1.59], [414, 1.59], [417, 1.38], [417, 1.38], [448, 2.71], [448, 2.71], [464, 2.06], [464, 2.06], [470, 2.17], [470, 2.17], [479, 1.72], [479, 1.72], [527, 0.96], [527, 0.96], [551, 1.0], [551, 1.0], [643, 1.34], [643, 1.34], [654, 1.33], [654, 1.33]]}, {"at": "q = (1/2, 1/2, 1/2)", "percent_of_zone": 25.0, "modes_as_cm-1_and_gruneisen_parameter": [[85, 1.6], [85, 1.6], [85, 1.6], [85, 1.6], [90, 1.3], [90, 1.3], [90, 1.3], [90, 1.3], [123, 1.1], [123, 1.1], [123, 1.1], [123, 1.1], [203, 1.06], [203, 1.06], [203, 1.06], [203, 1.06], [219, 0.82], [219, 0.82], [219, 0.82], [219, 0.82], [234, 1.2], [234, 1.2], [234, 1.2], [234, 1.2], [294, 1.56], [294, 1.56], [294, 1.56], [294, 1.56], [316, 1.38], [316, 1.38], [316, 1.38], [316, 1.38], [368, 1.57], [368, 1.57], [368, 1.57], [368, 1.57], [389, 1.52], [389, 1.52], [389, 1.52], [389, 1.52], [401, 1.63], [401, 1.63], [401, 1.63], [401, 1.63], [456, 2.28], [456, 2.28], [456, 2.28], [456, 2.28], [480, 1.86], [480, 1.86], [480, 1.86], [480, 1.86], [540, 0.9], [540, 0.9], [540, 0.9], [540, 0.9], [637, 1.35], [637, 1.35], [637, 1.35], [637, 1.35]]}]}, "measured": ["Measured: density 6.638 g/cm³ (perovskite, from unit-cell volume).", "Measured: linear thermal expansion coefficient 10.9 10⁻⁶/K (orthorhombic perovskite, single crystal).", "Measured: linear thermal expansion coefficient 10.2 10⁻⁶/K (orthorhombic perovskite, 298 to 1273 K, X-ray diffraction).", "Measured: volume 12.47 Å³/atom (diffraction)."], "ground_state": {"method": "r²SCAN", "program": "dft", "energy_above_hull_meV_per_atom": 0, "magnetic_order": "antiferromagnetic"}, "notes_on_the_results": {"notes": ["As a check, a set that samples the zone more coarsely (one special wavevector, in a supercell of 40 atoms) gives a mean coefficient of 7.7 × 10⁻⁶/K and a mean Grüneisen parameter of 1.49, both at 300 K. Along an axis the two sets' coefficients differ by up to 1.1 × 10⁻⁶/K. Both sets were chosen by the learned potential PET-OMat, which gives 8.1 × 10⁻⁶/K for the mean coefficient at 300 K, on a structure that the potential relaxed and DFT didn't.", "In the coarser set of wavevectors, the Grüneisen parameters of the groups of modes differ by up to 0.03, and their mean frequencies by up to 1%.", "No mode at these wavevectors has a negative Grüneisen parameter.", "In DFT the crystal has no imaginary mode at the wavevectors that were calculated for these numbers, near the volume that zero-point motion gives it. It is stable throughout the zone in the learned potential PET-OMat, on a structure that the potential relaxed and DFT didn't.", "A separate calculation of its harmonic spectrum, by frozen waves, found no imaginary mode at its own wavevectors.", "The remaining notes are on the crystal's structure and ground state.", "Learned potentials relaxed some other structures of this formula and put them higher, and DFT didn't calculate them, so one may still be lower."]}, "run_times": {"this_property": ["The learned potential PET-OMat, relaxation, and quasi-harmonic phonons in supercells (20-atom unit cell): 5.8 min on 4 vCPUs (AMD EPYC).", "r²SCAN single point, 222 runs (spin-polarised): from 18 s (20 atoms, 96 k-points) to 1.7 min (40 atoms, 3×3×3 k-mesh) on 16 vCPUs, summing to 3.0 h.", "Together these used 49 vCPU-hours."]}}